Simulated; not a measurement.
{"formula": "TiNi9In2", "space_group": "P4/mmm", "property": "optical response and colour of a metal", "method": {"name": "r²SCAN", "program": "dft", "known_error": "In our tests on 21 metals, its reflectance near 633 nm missed the measured one by 4 percentage points in the median, but by 19 to 28 in copper, TiN and AuAl₂, and in an earlier test by 38 in VN."}, "notes": ["The spectrum is that of independent particles, without local fields or spin–orbit coupling. The free electrons' damping isn't calculated, but taken as 0.1 eV. The transitions between bands are smeared by 0.1 eV, and their lifetimes, which would smooth peaks and dips, are left out.", "A reflectance is a flat surface's at normal incidence, and the colour is that of its mirror reflection in daylight. They and ε are means over polarisations. The film is free-standing and has that mean ε, and the sunlight is AM1.5G. The sphere is far smaller than the wavelength, and a value for a range is a mean over photon energy.", "These are the figures of the magnetic order that is given, and can change much with that order. The plasma energy and colour can be far off if the moments are false.", "The lowest plasmon is taken as the first energy at which ε₁ rises through zero with an ε₂ under 2, or under 5 if that zero is sharp. The strongest peak of energy loss can lie far higher. Over 8 eV ε₁ often grazes zero, so the plasmon can be many eV wide, and another zero could have counted. Its energy hasn't been tested against measurement."], "caution": "The crystal's structure or ground state is in some doubt; see the notes after the results.", "values": {"unscreened_plasma_energy_of_free_electrons_eV": 2.99, "least_unscreened_plasma_energy_over_polarisations_eV": 2.63, "polarisation_of_plasmon_and_onset": "across c", "lowest_plasmon_eV": 13.03, "interband_onset_eV": null, "reflectance_percent": {"450 nm": 59, "550 nm": 62, "633 nm": 68, "650 nm": 69}, "permittivity_at_633_nm": {"ε1": -13, "ε2": 24}, "interband_ε2": {"0.5 eV": 52, "0.75 eV": 58, "1 eV": 67, "1.25 eV": 62, "1.5 eV": 52, "2 eV": 23, "3 eV": 13, "5 eV": 6.9}, "plasmonic_quality_−ε1/ε2_at_633_nm": 0.54, "colour_CIELAB": {"L*": 84, "a*": 2, "b*": 3, "C*": 4}, "sunlight_absorbed_by_an_opaque_piece_percent": 34, "daylight_through_a_10_nm_film_percent": 20, "width_of_hyperbolic_range_eV": 0.0, "absorption_of_a_small_sphere_in_water_um2_per_um3": {"400 to 700 nm": 15, "700 to 1350 nm": 2.6}, "mean_interband_ε2_from_800_to_2500_nm": 61}, "structure": {"cell": {"a": 3.66, "c": 10.929}, "sites": [["Ti", "1a", 0, 0, 0], ["Ni", "1c", 0.5, 0.5, 0], ["Ni", "2e", 0, 0.5, 0.5], ["Ni", "2h", 0.5, 0.5, 0.3298], ["Ni", "4i", 0, 0.5, 0.1567], ["In", "2g", 0, 0, 0.3296]], "relaxed_in": "r²SCAN", "starting_structure": "a calculated one from the Alexandria database"}, "ground_state": {"method": "r²SCAN", "program": "dft", "energy_above_hull_meV_per_atom": 42, "magnetic_order": "ferromagnetic"}, "notes_on_the_results": {"notes": ["The free electrons' plasma energy is 2.99 eV (3.2 across c and 2.6 along c). The plasmon is given for light polarised across c, where the crystal conducts best. That polarisation's ε₁ first rises through zero at 0.39 eV, but with an ε₂ of 54 that is too damped to count as a plasmon. The lowest zero that is sharp, or has little loss, is the plasmon at 13.03 eV.", "Up to 8 eV, the mean ε₂ of the transitions between bands has a local peak of 68 at 1.0 eV. For light polarised across c, the ε₂ of the transitions between bands is already over 1 at 0.3 eV, the lowest energy that is looked at, so no onset is given. A clear window, in which it stays under 1 just above the plasmon, is looked for only where the plasmon lies under 5 eV.", "At 633 nm, depending on the polarisation, it reflects 69% across c and 66% along c, a contrast of 3 points.", "The absorption of a small sphere of it in water has no strong, clear peak between 0.5 and 5 eV, but rises to 72 μm² per μm³ by 5 eV. The sphere's plasmon needs ε₁ near −3.5 and a small ε₂.", "From 0.32 eV to 0.38 eV, ε₁ is negative for one polarisation and positive for another, and that is the widest of several such stretches. But to count as hyperbolic it has to be larger in size than ε₂ in both, and no such range is 0.05 eV wide. Within that stretch it comes nearest at 0.35 eV, where ε is −17 + 58i across c and 15 + 67i along c.", "The remaining notes are on the crystal's structure and ground state.", "DFT often gives a metal weak moments that the real one lacks, so this one's may not be real."]}, "run_times": {"this_property": ["r²SCAN single point with independent-particle optics (12 atoms, 588 k-points, 147-point k-mesh for the optics, 201 bands, k·p interpolation between the k-points, spin-polarised): 67 s on 16 vCPUs (AMD EPYC)."]}}